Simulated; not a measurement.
{"formula": "Ru6ZnAl5", "space_group": "Immm", "property": "Mössbauer parameters", "of": {"nucleus": "99Ru"}, "method": {"name": "r²SCAN", "program": "dft", "known_error": "In our tests its isomer shifts missed 11 measured ones by 0.06 mm/s on average, of a range of 1.9."}, "notes": ["The parameters are for atoms at rest. Velocities are for the γ ray of 89.4 keV. The coupling is eQVzz, for the excited level's tabulated quadrupole moment Q of +231 mb (Stone, IAEA, INDC(NDS)-0833, 2021). A site's number counts its element's sites in the structure's order.", "The isomer shift is against Ru metal, from the density at the nucleus by a straight line that is fitted to the measured shifts of 11 sites. Four of those are complex ions, which we calculated in salts of our own choice. We haven't compared this nucleus's calculated couplings with measured ones."], "structure": {"cell": {"a": 4.222, "b": 5.96, "c": 12.666}, "sites": [["Ru", "4g", 0, 0.2495, 0], ["Ru", "8l", 0, 0.2502, 0.3332], ["Zn", "2b", 0, 0.5, 0.5], ["Al", "2c", 0.5, 0.5, 0], ["Al", "4i", 0, 0, 0.1673], ["Al", "4j", 0.5, 0, 0.3336]], "relaxed_in": "r²SCAN", "starting_structure": "a calculated one from the Alexandria database"}, "values": {"sites": {"Ru1": {"isomer_shift_mm_per_s": -0.4, "quadrupole_coupling_mm_per_s": -0.08, "Vzz_1e21_V_per_m2": -0.98, "asymmetry": 0.78, "Vzz_axis": "along c"}, "Ru2": {"isomer_shift_mm_per_s": -0.4, "quadrupole_coupling_mm_per_s": 0.07}}, "mean_isomer_shift_mm_per_s": -0.4}, "ground_state": {"method": "r²SCAN", "program": "dft", "energy_above_hull_meV_per_atom": 46, "magnetic_order": "none"}, "notes_on_the_results": {"notes": ["At Ru1, a coarser mesh of k-points changes the quadrupole coupling by 0.01 mm/s.", "At Ru2, a coarser mesh of k-points changes the quadrupole coupling by 0.02 mm/s.", "So its gradient, in 10²¹ V/m², isn't given as a value: Vzz = +0.88 along its bonds to Al and Zn and η = 0.07.", "By Löwdin's projections, Ru1's d orbitals hold 7.62 electrons, and dxy + dx²−y² − (dxz + dyz)/2 − dz² is −0.03, with z along the axis of Vzz; Ru2's d orbitals hold 7.61 electrons, and dxy + dx²−y² − (dxz + dyz)/2 − dz² is +0.02, with z along the axis of Vzz. These counts move charge from anions to cations, so they compare only between sites with like neighbours, and to about 0.03 electron. A positive imbalance makes Vzz more positive, but uneven p orbitals, which aren't counted, often outweigh it."]}, "run_times": {"this_property": ["r²SCAN single point with electric field gradients (12 atoms, 1,125 k-points): 11 s on 16 vCPUs (AMD EPYC).", "r²SCAN single point with electric field gradients (12 atoms, 540 k-points): 18 s on 4 vCPUs (AMD EPYC).", "r²SCAN single point (12 atoms, 540 k-points): 32 s on 4 vCPUs (AMD EPYC).", "Together these used 6.3 vCPU-minutes."]}}